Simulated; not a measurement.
{"formula": "TiO2", "space_group": "P4_2/mnm", "property": "point defect", "of": {"defect": "interstitial O"}, "method": {"name": "DD-RSH-CAM supercell at one k-point, with the atoms relaxed from where r²SCAN left them after a search in PBEsol, and corrected for its size, with r²SCAN's changes of energy in a larger supercell of 192 atoms", "program": "VASP 6.6.1, with our DFT code for the band gap and the permittivities, and pydefect 0.10.1 for the correction", "known_error": "This sort of defect wasn't checked systematically, but donors' levels deeper than 0.1 eV were 0.4 eV from measured ones on average, and anion vacancies' 0.2 eV; those tests had no larger supercell and no relaxation in the hybrid."}, "notes": ["Charges from 0 to −2 were calculated, in a supercell of 78 atoms whose images lie 9.7 Å apart. There, at one mean-value k-point, away from Γ, VASP relaxed eleven defect structures with PBEsol, and then, with r²SCAN, the best at each charge that the defect held. A relaxation stops, often at its first step in the second functional, once it is predicted to gain under 4 meV more in the first or 8 meV in the second, and that gain is counted. One that runs out of steps may have up to 50 meV left. The size correction (after Kumagai and Oba) uses a static permittivity of over 200.", "Only the nearest neighbours are listed, so longer bonds may be left out.", "The remaining notes are on the crystal's structure and ground state.", "A real form can lie above another if it is made at high pressure or temperature. DFT can also misrank two forms, as r²SCAN puts rutile above anatase, and hcp Co above bcc.", "The gap in r²SCAN is typically 20 to 30% too narrow, by our tests."], "values": {"host_band_gap_eV": 4.07, "stable_charges": [0, -2], "further_charges_may_be_stable": true, "transition_levels": [{"charges": "0/-2", "above_valence_band_eV": 2.45, "below_conduction_band_eV": 1.63}]}, "structure": {"cell": {"a": 4.597, "c": 2.954}, "sites": [["Ti", "2a", 0, 0, 0], ["O", "4f", 0.3046, 0.3046, 0]], "relaxed_in": "r²SCAN", "starting_structure": "a measured one from the Crystallography Open Database"}, "ground_state": {"method": "r²SCAN", "program": "our DFT code", "energy_above_hull_meV_per_atom": 14, "magnetic_order": "none"}, "notes_on_the_results": {"notes": ["VASP then relaxed the perfect cell and three of the defect's structures in DD-RSH-CAM, on the same lattice. The perfect cell's atoms moved by up to 0.01 Å, which gained 0.06 eV, and the defect's structures were given the same moves beforehand. The valence-band top is the perfect cell's highest level, moved by r²SCAN's step from its k-point to the true top. The gap of 4.07 eV is DD-RSH-CAM's by our DFT code on r²SCAN's structure, plus the 0.02 eV by which relaxing widened it at the cell's k-point. DD-RSH-CAM's share of exact exchange falls from 100% at short range to 14% at long range, which is the inverse of the crystal's electronic permittivity, and is half way between at 0.3 Å. Where a band edge is made of d levels whose shell isn't full, DD-RSH-CAM's gap can be far too wide: by 1 to 3 eV in the monoxides from MnO to NiO (Liu et al., 2020, J. Phys.: Condens. Matter 32, 015502). In our tests it is 0.7 eV too wide in TiO₂, whose shell is empty, and in LiCoO₂, whose cobalt has no moment, it is 6.5 eV where HSE06 gives 4.2.", "With r²SCAN, VASP also relaxed the states that are stable or nearly so in a larger supercell, of 192 atoms whose images lie 13.0 Å apart, and corrected them likewise. That changed their energies by +0.01 eV at 0 and +0.12 eV at −2. DD-RSH-CAM wasn't run in that cell, and its energies at those charges are given the same changes.", "As the Fermi level rises through the gap, the defect's charge goes from 0 to −2. (0/−2) lies 2.45 eV above the valence-band top and 1.63 eV below the conduction-band bottom. It takes more than one electron at once (negative U), and there the charge −1 lies 0.74 eV higher. No positive state was found to be stable in the gap.", "Counting from the valence-band top, the study from r²SCAN's energies, in HSE06's gap of 3.4 eV, has (0/−2) at 1.74 eV. That puts (0/−2) 1.65 eV below HSE06's conduction-band bottom.", "At a charge of −2, it has 4 Ti at 2.04 to 2.10 Å and 4 O at 2.09 to 2.48 Å, and one O atom has moved 1.1 Å away from it. At a charge of 0, it has 1 O at 1.41 Å, and one O atom has moved 0.7 Å away from it.", "The defect's own relaxation in DD-RSH-CAM gained 0.05 eV at 0, 0.13 eV at −1 and 0.06 eV at −2.", "No run was made at a positive charge, since the search stops where PBEsol shows no level of the defect's own for more holes, so such a state isn't ruled out.", "The remaining notes are on the crystal's structure and ground state.", "The crystal lies 14 meV per atom above another structure of this formula, a measured one (COD 7206075) in space group I4_1/amd."]}, "run_times": {"this_property": ["Our DFT code, r²SCAN DFPT permittivity and Born charges with their ground state (6 atoms, 216 k-points, 216-point k-mesh for the density and further k-points of its own for the field's response): 11 s on 4 vCPUs (AMD EPYC).", "Our DFT code, RPA@r²SCAN dielectric matrix at one q-point with its ground state (6 atoms, 8 k-points, 560 empty bands, 150 eV screening cutoff): 6 s on 4 vCPUs (AMD EPYC).", "Our DFT code, DD-RSH-CAM single point (6 atoms, 200 k-points): 11 s on 16 vCPUs (AMD EPYC).", "Our DFT code, DD-RSH-CAM's screened stand-in single point with band energies (6 atoms, 200 k-points, bands at 3 k-points): 23 s on 16 vCPUs (AMD EPYC).", "Our DFT code, r²SCAN single point (6 atoms, 144 k-points): 5 s on 4 vCPUs (AMD EPYC).", "Our DFT code, HSE06 single point with band energies (6 atoms, 200 k-points, bands at 3 k-points): 17 s on 16 vCPUs (AMD EPYC).", "Our DFT code, r²SCAN single point with band energies (6 atoms, 490 k-points, bands at 4 k-points): 9 s on 4 vCPUs (Intel Xeon).", "Our DFT code, r²SCAN DFPT Γ-point phonons, permittivity and Born charges with their ground state (6 atoms, 216 k-points, 216-point k-mesh for the density and further k-points of its own for the field's response): 23 s on 4 vCPUs (AMD EPYC).", "Our DFT code, r²SCAN DFPT Γ-point phonons with their ground state (6 atoms, 882 k-points): 14 s on 16 vCPUs (AMD EPYC).", "pydefect, finite-size charge corrections, 16 runs: 2 to 4 s each on 4 vCPUs, summing to 41 s.", "Its runs, timed or not, include those on the perfect crystal, and the semilocal search for the defect's structures."]}}